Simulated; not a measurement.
{"formula": "CuAlTe2", "space_group": "Pm", "property": "band gap", "method": {"name": "HSE06, without phonons or spin–orbit coupling, but for the values that name the coupling", "program": "dft", "known_error": "In our tests on 80 compounds of Cu or Ag, HSE06 missed the measured gap by 0.35 eV on average, and was usually too narrow."}, "notes": ["The change that spin–orbit coupling makes to the gap is from HSE06 made self-consistent with it.", "Coordinates of k are in the reciprocal axes of the conventional cell."], "structure": {"cell": {"a": 4.091, "b": 4.085, "c": 6.309, "beta": 90.81}, "sites": [["Cu", "1a", 0, 0, 0], ["Al", "1b", 0.4561, 0.5, 0.9987], ["Te", "1a", 0.4845, 0, 0.7301], ["Te", "1b", 0.9565, 0.5, 0.2677]], "relaxed_in": "r²SCAN+rVV10", "starting_structure": "a calculated one from the Alexandria database"}, "values": {"band_gap_eV": 1.51, "gap_type": "indirect", "valence_top_at": "Γ", "conduction_bottom_at": "zone-boundary point k = (0.5, 0.5, 0)", "least_direct_gap_eV": 1.56, "least_direct_gap_at": "Γ", "band_gap_with_spin_orbit_eV": 1.3, "least_direct_gap_with_spin_orbit_eV": 1.35}, "measured": ["Measured on CuAlTe2 (I-42d): band gap 2.06 eV (approximate).", "Measured on CuAlTe2 (chalcopyrite, I-42d): band gap 2.06 eV (300 K).", "Measured on CuAlTe2 (I-42d): band gap 2.06 eV."], "ground_state": {"method": "r²SCAN+rVV10", "program": "dft", "energy_above_hull_meV_per_atom": 55, "band_gap_eV": 1.08, "band_gap_with_spin_orbit_eV": 0.92, "magnetic_order": "none"}, "notes_on_the_results": {"notes": ["The remaining notes are on the crystal's structure and ground state.", "The crystal lies 55 meV per atom above another structure of this formula, a measured one (COD 1542203) in space group I-42d."]}, "run_times": {"this_property": ["HSE06 single point with band energies, 2 runs (4 atoms): 8 s (32 k-points, bands at 1 k-point) and 20 s (168 k-points, bands at 4 k-points) on 16 vCPUs (AMD EPYC).", "HSE06+SOC single point with band energies (4 atoms, 32 k-points, bands at 1 k-point): 36 s on 16 vCPUs (AMD EPYC).", "Together these used 17 vCPU-minutes."]}}